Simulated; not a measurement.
{"formula": "CoTeO3", "space_group": "Pnma", "property": "Bader charges", "method": {"name": "r²SCAN+U (U = 2.3 eV on Co), with Bader's analysis of the density", "program": "our DFT code", "known_error": "In our tests on over 100 crystals, our DFT code's and VASP's mean charges of an element differed by 0.01 e in the median, and by about 0.3 e at most, in perchlorates, where our DFT code's match a calculation with all the electrons."}, "notes": ["A Bader charge is not an oxidation state: in a salt it's usually smaller, and in an alloy it also counts how the atoms share the space.", "Our own script averages the atoms' charges, and gives any maximum of the density on a bond between two like atoms of a non-metal or metalloid to those atoms.", "The values leave out spin–orbit coupling.", "The remaining notes are on the crystal's structure and ground state.", "In our tests on oxides, the gap in r²SCAN with a U missed measured ones by 0.5 eV on average, and was about as often too wide as too narrow.", "r²SCAN+U can choose the wrong magnetic order, or give one to a crystal that really has none."], "structure": {"cell": {"a": 6.026, "b": 7.54, "c": 5.352}, "sites": [["Co", "4a", 0, 0, 0], ["Te", "4c", 0.0099, 0.25, 0.4867], ["O", "4c", 0.4488, 0.25, 0.6635], ["O", "8d", 0.1837, 0.565, 0.6331]], "relaxed_in": "r²SCAN+U (U = 2.3 eV on Co)", "starting_structure": "a calculated one from the Materials Project"}, "values": {"mean_charges_e": {"Co": 1.42, "Te": 2.36, "O": -1.26}, "mean_basin_volumes_Å3": {"Co": 9.6, "Te": 14.6, "O": 12.2}}, "ground_state": {"method": "r²SCAN+U", "program": "our DFT code", "energy_above_hull_meV_per_atom": 41, "magnetic_order": "antiferromagnetic"}, "run_times": {"this_property": ["Our DFT code, r²SCAN+U single point with Bader charges (20 atoms, 160 k-points, spin-polarised): 53 s on 16 vCPUs (AMD EPYC)."]}}